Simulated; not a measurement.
{"formula": "La(OH)Br2", "space_group": "P2_1/m", "property": "orbital make-up of the electronic states", "method": {"name": "r²SCAN+rVV10, with Löwdin's projections of the states", "program": "our DFT code", "known_error": "In our tests on 61 crystals, our DFT code and VASP agreed within 0.05 eV on a centre and 1 point on a share nine times in ten, but another choice of orbitals often changes a share by 10 to 60% of itself, and typically moves a centre by 0.1 eV, or by 0.3 for an early metal's d and 0.7 for a metal's p."}, "notes": ["Our DFT code projects the states on free atoms' orbitals, made orthogonal by Löwdin's method, and our own script averages over energy, so counts and shares are approximate.", "A shell's centre is the mean energy of the middle 80% of its filled states, over all its element's atoms, and its marks are the means around their 10% and 90% points. Its count includes its share of the bonds, so a formally empty shell has one too.", "What a shell has below the lowest energy that is counted, as in the 2s bands of N, O and F, is left out, so its count can be short.", "Energies are from the valence-band top, and states are counted down to −12 eV. A shell may have gaps between its marks, so its centre is a mean and needn't be a level. Weight in a distant band can pull a mark far out, and the centre too.", "The shares of the highest filled and the lowest empty state are means over any states that are degenerate with them. Those within 0.3 eV can differ, since a flatter band nearby can outweigh that state.", "The rest of the states lies in shells that aren't named, such as most elements' outer s, or in no orbital, as between the atoms. Most metals' empty p shells aren't projected on, so their neighbours' counts and shares take in part of that weight.", "The d shell of La is wide enough to take in part of the neighbours' states, so its weight in the filled states can be too high.", "The f shell of La is empty in the free atom, so its count is mixed in from other states, and its weight in the filled states depends much on the projection.", "r²SCAN puts the empty f levels of La too low, so their share of the lowest empty states can be too high.", "These states are calculated without spin–orbit coupling, which would split Br 4p.", "The remaining notes are on the crystal's structure and ground state.", "The gap in r²SCAN+rVV10 is typically 20 to 30% too narrow, by our tests."], "caution": "The crystal's structure or ground state is in some doubt; see the notes after the results.", "values": {"filled_shells": {"La 5d": {"electrons_per_atom": 1.2, "centre_eV": -2.2, "lower_mark_eV": -4.4, "upper_mark_eV": -0.9}, "La 4f": {"electrons_per_atom": 0.2, "centre_eV": -1.49, "lower_mark_eV": -3.9, "upper_mark_eV": -0.5}, "O 2p": {"electrons_per_atom": 4.8, "centre_eV": -2.66, "lower_mark_eV": -5.7, "upper_mark_eV": -0.5}, "H 1s": {"electrons_per_atom": 0.3, "centre_eV": -5.46, "lower_mark_eV": -6.0, "upper_mark_eV": -4.0}, "Br 4p": {"electrons_per_atom": 5.4, "centre_eV": -1.42, "lower_mark_eV": -2.7, "upper_mark_eV": -0.5}}, "shares_within_0.3_eV_of_the_valence_band_top_percent": {"Br 4p": 79, "O 2p": 18, "La 4f": 1, "La 5d": 1, "the rest": 1}, "shares_within_0.3_eV_of_the_conduction_band_bottom_percent": {"La 4f": 67, "La 5d": 26, "Br 4p": 2, "H 1s": 1, "the rest": 4}, "shares_of_the_highest_filled_state_percent": {"Br 4p": 89, "O 2p": 9, "the rest": 2}, "shares_of_the_lowest_empty_state_percent": {"La 5d": 46, "La 4f": 43, "Br 4p": 2, "H 1s": 1, "the rest": 8}}, "structure": {"cell": {"a": 6.059, "b": 4.074, "c": 9.103, "beta": 113.26}, "sites": [["La", "2e", -0.0881, 0.25, 0.2292], ["O", "2e", 0.8867, 0.25, 0.7246], ["H", "2e", 0.712, 0.25, 0.6788], ["Br", "2e", 0.2928, 0.25, 0.5896], ["Br", "2e", 0.308, 0.25, 0.064]], "relaxed_in": "r²SCAN+rVV10", "starting_structure": "a calculated one from the Alexandria database"}, "ground_state": {"method": "r²SCAN+rVV10", "program": "our DFT code", "energy_above_hull_meV_per_atom": 31, "magnetic_order": "none"}, "notes_on_the_results": {"notes": ["The remaining notes are on the crystal's structure and ground state.", "The crystal's relaxation moved far from the starting structure.", "The crystal's strongest bonds, judged by their lengths, formed layers before its relaxation, and now form a three-dimensional network."]}, "run_times": {"this_property": ["Our DFT code, r²SCAN+rVV10 single point with density of states (10 atoms, 90 k-points, 980-point k-mesh for the density of states): 13 s on 16 vCPUs (AMD EPYC)."]}}